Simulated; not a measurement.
{"formula": "Al4GeO8", "space_group": "C2/m", "property": "Bader charges", "method": {"name": "r²SCAN, with Bader's analysis of the density", "program": "our DFT code", "known_error": "In our tests on over 100 crystals, our DFT code's and VASP's mean charges of an element differed by 0.01 e in the median, and by about 0.3 e at most, in perchlorates, where our DFT code's match a calculation with all the electrons."}, "notes": ["Sites are numbered by element in the order of the structure's list, and are given only where an element's atoms differ by 0.05 e or more.", "A Bader charge is not an oxidation state: in a salt it's usually smaller, and in an alloy it also counts how the atoms share the space.", "Our own script averages the atoms' charges, and gives any maximum of the density on a bond between two like atoms of a non-metal or metalloid to those atoms.", "The remaining notes are on the crystal's structure and ground state.", "The gap in r²SCAN is typically 20 to 30% too narrow, by our tests."], "structure": {"cell": {"a": 11.731, "b": 2.911, "c": 9.144, "beta": 124.61}, "sites": [["Al", "4i", 0.2396, 0, 0.6357], ["Al", "4i", 0.4622, 0, 0.2856], ["Ge", "2a", 0, 0, 0], ["O", "4i", 0.1072, 0, 0.69], ["O", "4i", 0.1651, 0, 0.2205], ["O", "4i", 0.3557, 0, 0.5403], ["O", "4i", 0.4386, 0, 0.0773]], "relaxed_in": "r²SCAN", "starting_structure": "a calculated one, made by putting other elements into a structure from the Materials Project or the Crystallography Open Database and relaxing it with the learned potential PET-OMat"}, "values": {"mean_charges_e": {"Al": 2.58, "Ge": 2.58, "O": -1.61}, "charges_of_unlike_sites_e": {"O1": -1.72, "O2": -1.55, "O3": -1.73, "O4": -1.46}, "mean_basin_volumes_Å3": {"Al": 3.4, "Ge": 6.0, "O": 13.6}}, "ground_state": {"method": "r²SCAN", "program": "our DFT code", "energy_above_hull_meV_per_atom": 16, "magnetic_order": "none"}, "run_times": {"this_property": ["Our DFT code, r²SCAN single point with Bader charges (13 atoms, 300 k-points): 15 s on 4 vCPUs (AMD EPYC)."]}}